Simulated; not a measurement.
{"formula": "Y2IrPd3In2", "space_group": "P3m1", "property": "plasma frequency and Fermi velocity", "method": {"name": "r²SCAN", "program": "The DFT code and BoltzTraP2 26.3.1", "known_error": "In our tests on 28 metals, its plasma frequencies missed the measured ones by 13% in the median and were mostly too high, most of all in the magnets Fe and FeSn, at 1.7 and 2.6 times the measured."}, "notes": ["BoltzTraP2 interpolated the bands from 192 irreducible k-points. The sums over the Fermi surface are at 300 K, without spin–orbit coupling. The plasma frequency is Drude's, unscreened. All electrons are taken to have one mean free path λ, which isn't calculated. Correlations that make electrons heavier are left out."], "values": {"plasma_frequency_eV": 4.26, "rms_fermi_velocity_1e5_m_per_s": 5.07, "resistivity_times_mean_free_path_1e-16_ohm_m2": 15.1, "lowest_plasma_frequency_eV": 3.51, "highest_plasma_frequency_eV": 4.59, "resistivity_times_mean_free_path_along_best_axis_1e-16_ohm_m2": 13.5, "resistivity_times_mean_free_path_along_worst_axis_1e-16_ohm_m2": 20.2}, "structure": {"cell": {"a": 4.554, "c": 8.927}, "sites": [["Y", "1a", 0, 0, 0], ["Y", "1b", "1/3", "2/3", 0.4863], ["Ir", "1a", 0, 0, 0.3308], ["Pd", "1a", 0, 0, 0.6585], ["Pd", "1b", "1/3", "2/3", 0.1526], ["Pd", "1b", "1/3", "2/3", 0.829], ["In", "1c", "2/3", "1/3", 0.254], ["In", "1c", "2/3", "1/3", 0.7457]], "relaxed_in": "r²SCAN", "starting_structure": "a calculated one from the Open Quantum Materials Database"}, "ground_state": {"method": "r²SCAN", "program": "dft", "energy_above_hull_meV_per_atom": 47, "magnetic_order": "none"}, "notes_on_the_results": {"notes": ["The plasma frequency is 4.59 eV in the ab plane and 3.51 along c, with a root mean square of 4.26. On their own k-mesh, these sums have 0.54 states per eV and atom at the Fermi level.", "The resistivity times λ is 13.5 × 10⁻¹⁶ Ω m² in the ab plane and 20.2 along c, with a harmonic mean of 15.1."]}, "run_times": {"this_property": ["r²SCAN single point with band energies (8 atoms, 375 k-points, bands at 69 k-points): 25 s on 4 vCPUs (AMD EPYC).", "r²SCAN single point with band energies, 2 runs (8 atoms, 375 k-points): 14 s (bands at 192 k-points) and 25 s (bands at 320 k-points) on 16 vCPUs (AMD EPYC).", "BoltzTraP2, band interpolation and Boltzmann transport, 2 runs (8 atoms, 5 bands): 9 s (192 irreducible k-points) and 10 s (69 irreducible k-points) on 4 vCPUs (AMD EPYC).", "Together these used 13 vCPU-minutes."]}}